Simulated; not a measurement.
{"formula": "CrSeS", "space_group": "P6_3mc", "property": "a calculation that gave no result", "of": {"calculation": "magnetocrystalline anisotropy", "settings": {"functional": "r2SCAN", "self-consistent": false}}, "method": {"name": "magnetocrystalline anisotropy, for the crystal as relaxed in r²SCAN+rVV10", "program": "dft"}, "notes": ["The remaining notes are on the crystal's structure and ground state.", "Without a U, the gap in r²SCAN+rVV10 of a compound with moments on an open d shell can be several times too narrow.", "r²SCAN+rVV10 can choose the wrong magnetic order, or give one to a crystal that really has none."], "caution": "The crystal's structure or ground state is in some doubt; see the notes after the results.", "structure": {"cell": {"a": 3.214, "c": 12.488}, "sites": [["Cr", "2a", 0, 0, 0], ["Se", "2b", "1/3", "2/3", 0.1298], ["S", "2b", "1/3", "2/3", 0.8878]], "relaxed_in": "r²SCAN+rVV10", "starting_structure": "a calculated one from the Open Quantum Materials Database"}, "ground_state": {"method": "r²SCAN+rVV10", "program": "dft", "energy_above_hull_meV_per_atom": 202, "magnetic_order": "antiferromagnetic", "kind_of_order_is_decided_in_this_method": false}, "notes_on_the_results": {"notes": ["The anisotropy is not settled, since the spins' response to spin–orbit coupling comes out unstable. An unstable response may be the method's fault, or the calculated collinear order may be no minimum.", "The remaining notes are on the crystal's structure and ground state.", "The magnetic order is undecided, since the states that were compared may fill their orbitals differently.", "In its magnetic order, a distortion strains the crystal by up to 0.6%, which is averaged out in the structure that is given."]}, "run_times": {"this_calculation": ["r²SCAN single point with force-theorem magnetic anisotropy, stopped by an error, 3 runs (24 atoms, 75 k-points, spin-polarised): 2.6 to 3.0 min each on 16 vCPUs (AMD EPYC), summing to 8.4 min."]}}